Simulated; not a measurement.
{"formula": "CuB2S4O16", "space_group": "P-1", "property": "surface energy and band edges", "of": {"face": "(-1 1 1)", "termination": "2 O, with B at 0.12 Å beneath it as cut"}, "method": {"name": "r²SCAN on a slab, with HSE06 for the band edges that are marked so", "program": "dft", "known_error": "Magnets with a gap are untested, and on ten faces of other crystals ionisation energies were on average 0.8 eV too low in r²SCAN and 0.4 eV off in HSE06, and up to 1.7 and 1.1 too low."}, "notes": ["The slab was started in the crystal's magnetic order, and no other was tried at the face.", "The band edges are the crystal's own, and leave out the face's states in the gap.", "The moments are sizes, for each element's outermost atoms, however deep those lie. Each is within a sphere whose radius is about 0.4 of its atom's shortest bond, so a change in that bond at the face changes the value by that alone.", "The cut breaks 2.5 B–O (1.47 Å) and 2.5 Cu–O (2.36 Å) bonds per nm², for the two new faces together.", "The slab's atoms weren't shaken in DFT, so any distortion that orders the orbitals at the face may have been missed. In our tests with a U on six faces whose ions have a choice of orbitals, shaking lowered two surface energies, by 12 and 23%.", "The slab is bare and stoichiometric. A learned potential (PET-OMat) chose its cut and starting positions, from which r²SCAN relaxed it, with its middle held. A reconstruction may have been missed.", "The remaining notes are on the crystal's structure and ground state.", "r²SCAN can choose the wrong magnetic order, or give one to a crystal that really has none."], "caution": "The crystal's structure or ground state is in some doubt; see the notes after the results.", "values": {"surface_energy_J_per_m2": 0.32, "ionisation_energy_eV": 8.2, "electron_affinity_eV": 6.49, "ionisation_energy_hse06_eV": 9.68, "electron_affinity_hse06_eV": 5.23, "gap_at_face_eV": 1.57, "filled_surface_states_above_valence_top_eV": 0.14, "tensile_surface_stress_averaged_over_directions_N_per_m": -0.1, "outer_atoms_move_out_from_slab_middle_A": {"O": {"least": -0.13, "greatest": -0.01}}, "moment_within_spheres_of_topmost_atoms_μB": {"Cu": 0.71}, "their_moment_within_spheres_in_the_crystal_μB": {"Cu": 0.74}}, "structure": {"cell": {"a": 5.305, "b": 7.218, "c": 7.93, "alpha": 73.13, "beta": 70.89, "gamma": 85.53}, "sites": [["Cu", "1a", 0, 0, 0], ["B", "2i", 0.0976, 0.2751, 0.4642], ["S", "2i", 0.092, 0.42, 0.7502], ["S", "2i", 0.2818, 0.9918, 0.2947], ["O", "2i", 0.091, 0.072, 0.1966], ["O", "2i", 0.0826, 0.7351, 0.1049], ["O", "2i", 0.1062, 0.4221, 0.2917], ["O", "2i", 0.1802, 0.7944, 0.4338], ["O", "2i", 0.2139, 0.3558, 0.5725], ["O", "2i", 0.2817, 0.1201, 0.4176], ["O", "2i", 0.3003, 0.4877, 0.7926], ["O", "2i", 0.4516, 0.0328, 0.8121]], "relaxed_in": "r²SCAN", "starting_structure": "a measured one from the Crystallography Open Database", "slab": {"atoms": 115, "thickness_A": 17.1, "surface_cell": {"a": 9.04, "b": 9.28, "gamma": 72.9}}}, "ground_state": {"method": "r²SCAN", "program": "dft", "energy_above_hull_meV_per_atom": 0, "magnetic_order": "ferromagnetic", "kind_of_order_is_decided_in_this_method": false}, "notes_on_the_results": {"notes": ["Another cut of this face gives 0.29 J/m².", "The remaining notes are on the crystal's structure and ground state.", "The magnetic order is undecided, since the lowest states are too close to rank with confidence.", "Without a U, the gap in r²SCAN of a compound with moments on an open d shell can be several times too narrow."]}, "run_times": {"this_property": ["The learned potential PET-OMat, first guess at the structure, which DFT may not use (23 atoms): 9 s on 4 vCPUs (AMD EPYC).", "The learned potential PET-OMat, screening and relaxations of candidate slabs, 4 runs: from 2.5 min (at most 96 atoms, 1 face) to 14 min (at most 96 atoms, 15 faces) on 16 vCPUs (AMD EPYC), summing to 24 min.", "r²SCAN relaxation in a fixed cell, 8 runs (spin-polarised, cell with vacuum): from 98 s (69 atoms, 4 k-points, 10 steps) to 3.2 min (92 atoms, 9 k-points, 8 steps) on 16 vCPUs (Intel Xeon), summing to 19 min.", "r²SCAN single point, 15 runs (spin-polarised): from 9 s (23 atoms, 45 k-points) to 3.0 min (115 atoms, 9 k-points, cell with vacuum) on 16 vCPUs (Intel Xeon), summing to 16 min.", "r²SCAN single point with band energies, 5 runs (spin-polarised): from 15 s (23 atoms, 36 k-points, bands at 1 k-point) to 6.0 min (115 atoms, 9 k-points, bands at 14 k-points, cell with vacuum) on 16 vCPUs (Intel Xeon), summing to 16 min.", "HSE06 single point with band energies (23 atoms, 36 k-points, bands at 3 k-points, spin-polarised): 73 s on 16 vCPUs (Intel Xeon).", "HSE06 single point, 4 runs (69 atoms, 4 k-points, spin-polarised, cell with vacuum): 2.9 to 7.7 min each on 16 vCPUs (Intel Xeon), summing to 20 min.", "Together these used 26 vCPU-hours.", "These runs were for 4 cuts of its faces together."]}}